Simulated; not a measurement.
{"formula": "Cu4Au2Al", "space_group": "Cmmm", "property": "optical response and colour of a metal", "method": {"name": "r²SCAN", "program": "dft", "known_error": "In our tests on 21 metals, its reflectance near 633 nm missed the measured one by 4 percentage points in the median, but by 19 to 28 in copper, TiN and AuAl₂, and in an earlier test by 38 in VN."}, "notes": ["The spectrum is that of independent particles, without local fields or spin–orbit coupling. The free electrons' damping isn't calculated, but taken as 0.1 eV. The transitions between bands are smeared by 0.1 eV, and their lifetimes, which would smooth peaks and dips, are left out.", "A reflectance is a flat surface's at normal incidence, and the colour is that of its mirror reflection in daylight. They and ε are means over polarisations. The film is free-standing and has that mean ε, and the sunlight is AM1.5G. The sphere is far smaller than the wavelength, and a value for a range is a mean over photon energy.", "r²SCAN puts the filled d bands of Cu and Au too high, so any transitions from them begin too low, in a true metal by some tenths of an eV.", "The lowest plasmon is taken as the first energy at which ε₁ rises through zero with an ε₂ under 2, or under 5 if that zero is sharp. The strongest peak of energy loss can lie far higher. Over 8 eV ε₁ often grazes zero, so the plasmon can be many eV wide, and another zero could have counted. Its energy hasn't been tested against measurement."], "structure": {"cell": {"a": 6.903, "b": 8.126, "c": 3.539}, "sites": [["Cu", "4e", 0.25, 0.25, 0], ["Cu", "4j", 0, 0.2299, 0.5], ["Au", "4h", 0.2903, 0, 0.5], ["Al", "2a", 0, 0, 0]], "relaxed_in": "r²SCAN", "starting_structure": "a calculated one from the Alexandria database"}, "values": {"unscreened_plasma_energy_of_free_electrons_eV": 6.53, "least_unscreened_plasma_energy_over_polarisations_eV": 5.75, "polarisation_of_plasmon_and_onset": "along b", "lowest_plasmon_eV": 12.04, "interband_onset_eV": null, "reflectance_percent": {"450 nm": 60, "550 nm": 66, "633 nm": 75, "650 nm": 77}, "permittivity_at_633_nm": {"ε1": -15, "ε2": 12}, "interband_ε2": {"0.5 eV": 84, "0.75 eV": 48, "1 eV": 42, "1.25 eV": 38, "1.5 eV": 22, "2 eV": 11, "3 eV": 8.8, "5 eV": 5.5}, "plasmonic_quality_−ε1/ε2_at_633_nm": 1.3, "colour_CIELAB": {"L*": 86, "a*": 3, "b*": 6, "C*": 7}, "sunlight_absorbed_by_an_opaque_piece_percent": 25, "daylight_through_a_10_nm_film_percent": 31, "width_of_hyperbolic_range_eV": 0.0, "absorption_of_a_small_sphere_in_water_um2_per_um3": {"400 to 700 nm": 21, "700 to 1350 nm": 2.5}, "mean_interband_ε2_from_800_to_2500_nm": 44}, "ground_state": {"method": "r²SCAN", "program": "dft", "energy_above_hull_meV_per_atom": 63, "magnetic_order": "none"}, "notes_on_the_results": {"notes": ["The free electrons' plasma energy is 6.53 eV (5.8 along a, 7.2 along b and 6.5 along c). The plasmon is given for light polarised along b, where the crystal conducts best. That polarisation's ε₁ first rises through zero at 9.12 eV, but with an ε₂ of 2.7 that is too damped to count as a plasmon. With such a loss a zero counts only if its width is under a fifth of its energy, and this one's width is more than that energy. The lowest zero that is sharp, or has little loss, is the plasmon at 12.04 eV.", "For light polarised along b, the ε₂ of the transitions between bands is already over 1 at 0.3 eV, the lowest energy that is looked at, so no onset is given. A clear window, in which it stays under 1 just above the plasmon, is looked for only where the plasmon lies under 5 eV.", "At 633 nm, depending on the polarisation, it reflects 73% along a, 81% along b and 72% along c, a contrast of 8 points by the unrounded values.", "The absorption of a small sphere of it in water has no strong, clear peak between 0.5 and 5 eV, but rises to 87 μm² per μm³ by 5 eV. The sphere's plasmon needs ε₁ near −3.5 and a small ε₂."]}, "run_times": {"this_property": ["r²SCAN single point with independent-particle optics (7 atoms, 576 k-points, 144-point k-mesh for the optics, 92 bands, k·p interpolation between the k-points): 62 s on 4 vCPUs (AMD EPYC)."]}}